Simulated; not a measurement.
{"material": "amorphous In₈₁Zr₁₂Ga₇ oxide", "family": "amorphous oxide semiconductors", "design": {"base": "In", "second": "Zr", "second_percent": 12, "third": "Ga", "third_percent": 7, "fourth": null, "fourth_percent": 0}, "nominal_atomic_percent": {"Ga": 2.73, "In": 31.64, "O": 60.94, "Zr": 4.69}, "method": "One cell of this glass, which learned potentials quenched from the melt and DFT then relaxed. One cell's values scatter about the glass's. Springs kept the hot anions from pairing. So fast a quench leaves more disorder than a real glass has, and the composition may really crystallise or unmix. VASP then calculated the cells in r²SCAN+rVV10 at one k-point, without spin. A cell counts as relaxed if no force is over 0.15 eV/Å. A learned potential proposes how the ions follow a strain or a field, and directions in which it slides are pinned. That can leave one cell's modulus a fifth too high. The moduli are Voigt's averages, an upper bound. Neighbours are counted within 1.32 times the cation's usual distance to its three nearest anions, and their means are over the cations. The mean bond length averages each kind of bond's median. The formation energy is from the elements' crystals and molecules, whose runs had their own cutoff and k-meshes, with no correction. The electrons' responses are plain r²SCAN's. The spectrum is of independent electrons on a finer mesh, with the empty bands raised by HSE06's shift. Tauc's line is fitted where α is 30,000 to 200,000 per cm, and no gap is given where it ends well below the cells' lowest transitions. The index is at 633 nm, from ε∞ in a finite field, with that spectrum's dispersion.", "check_against_measurements": {"summary": "Against measurements on dense films and bulk glasses of oxides and oxynitrides, this method's mean error, and its root-mean-square error in a change, were: density 1% low and 5% (45 cases); Young's modulus 18% low and 21% (29 cases); index 1% high and 3% (34 cases); dielectric constant κ 3% low and 37% (76 cases); Tauc gap 13% low and 23% (31 cases, and 1 with no value). Over amorphous materials of all sorts, they were 1% high and 2% for 50 bond lengths, and 1% high and 13% for 53 coordination numbers. No formation energy or thermal conductivity was compared.", "properties": {"density": {"bar": "met", "least_change_taken_as_resolved": "12%"}, "Young's modulus": {"bar": "missed, with an error in a change of 21% (23% among films), against a bar of 11% and 64% for predicting no change", "least_change_taken_as_resolved": "26%"}, "refractive index": {"bar": "missed, with an error in a change of 4.1% among films, against a bar of 3.5% and 19% for predicting no change", "least_change_taken_as_resolved": "7%"}, "dielectric constant κ": {"bar": "missed, with an error in a change of 37% (45% among films), against a bar of 15% and 90% for predicting no change", "least_change_taken_as_resolved": "57%"}, "mean bond length": {"bar": "missed, with an error in a change of 2.7% among films, against a bar of 2% and 22% for predicting no change", "least_change_taken_as_resolved": "4%"}, "mean coordination number": {"bar": "missed, with an error in a change of 13% (15% among films), against a bar of 10% and 69% for predicting no change", "least_change_taken_as_resolved": "17%"}}}, "atoms_in_the_cell": {"Ga": 2, "In": 32, "O": 61, "Zr": 5}, "density_g_per_cm3": 6.477, "youngs_modulus_gpa": 99.483, "mean_coordination": 5.436, "mean_bond_length_angstrom": 2.129, "formation_energy_ev_per_atom": -2.037, "bulk_modulus_gpa": 101.518, "shear_modulus_gpa": 37.213, "failures": [], "structure_from_the_learned_potential": {"cubic_cell_side_angstrom": 11.055, "positions_angstrom": {"Ga": [[0.305, 8.939, 4.393], [8.313, 9.737, 7.112]], "In": [[8.34, 3.134, 2.433], [0.749, 8.695, 7.561], [5.079, 7.96, 2.419], [10.664, 5.668, 3.407], [5.708, 1.289, 3.711], [10.553, 8.342, 1.571], [5.988, 9.67, 9.562], [7.468, 3.239, 10.577], [0.281, 10.94, 10.759], [8.752, 1.427, 5.444], [4.751, 1.388, 0.612], [9.042, 6.777, 6.235], [7.921, 6.275, 1.841], [6.099, 6.437, 10.314], [8.955, 3.867, 7.92], [0.122, 0.805, 3.52], [8.347, 9.381, 3.945], [10.598, 5.236, 10.721], [5.225, 4.291, 2.228], [5.758, 0.418, 6.742], [9.26, 8.282, 9.549], [0.865, 5.671, 7.06], [1.425, 3.025, 9.02], [8.002, 0.1, 1.009], [1.645, 3.063, 2.021], [0.404, 1.003, 7.014], [3.109, 2.791, 5.352], [3.107, 9.921, 5.394], [3.909, 5.747, 7.446], [2.861, 4.971, 10.971], [5.746, 8.065, 5.643], [2.93, 10.888, 8.911]], "O": [[6.79, 2.19, 5.428], [1.73, 10.249, 3.765], [1.338, 6.49, 11.0], [1.173, 9.325, 0.859], [7.212, 8.008, 9.481], [4.738, 3.384, 4.076], [10.345, 7.098, 7.957], [9.618, 7.087, 0.158], [7.134, 2.855, 8.475], [7.535, 8.075, 6.755], [4.238, 0.474, 2.438], [4.657, 3.665, 6.645], [10.554, 0.155, 5.387], [0.883, 0.967, 1.527], [7.972, 4.905, 6.379], [2.992, 0.392, 11.0], [4.478, 1.164, 8.33], [5.549, 5.277, 8.684], [9.865, 9.753, 8.117], [4.021, 9.144, 9.467], [2.271, 6.864, 8.138], [1.744, 2.601, 6.926], [6.205, 10.998, 0.054], [7.091, 10.704, 8.172], [6.345, 2.413, 2.026], [5.272, 6.08, 5.813], [9.51, 9.943, 0.11], [3.57, 8.863, 1.309], [1.526, 4.978, 2.96], [7.684, 10.655, 5.623], [7.125, 4.741, 3.471], [3.546, 3.442, 1.226], [7.447, 0.024, 2.987], [9.266, 7.299, 2.975], [2.526, 5.341, 5.704], [9.596, 4.761, 1.801], [8.766, 4.689, 9.842], [0.893, 1.04, 9.161], [1.922, 10.546, 7.062], [9.618, 2.267, 3.743], [4.058, 6.629, 10.788], [1.528, 8.228, 5.661], [6.561, 7.635, 1.032], [3.864, 8.234, 4.234], [4.151, 6.053, 2.763], [3.195, 4.069, 9.078], [8.748, 2.017, 0.616], [9.671, 2.107, 7.156], [1.729, 2.166, 3.877], [11.051, 4.451, 8.52], [4.778, 9.553, 6.643], [5.415, 2.914, 10.545], [1.021, 3.708, 0.041], [10.57, 5.581, 5.46], [6.658, 8.192, 3.806], [6.695, 4.933, 0.716], [9.772, 8.586, 5.357], [1.313, 9.348, 9.46], [0.876, 7.51, 3.211], [4.263, 0.805, 5.253], [10.224, 9.895, 3.01]], "Zr": [[2.599, 6.508, 4.02], [6.256, 4.338, 5.363], [2.59, 10.55, 1.869], [5.137, 3.134, 8.566], [2.589, 8.11, 10.64]]}}, "structure_relaxed_by_dft": {"cubic_cell_side_angstrom": 11.038, "positions_angstrom": {"Ga": [[0.319, 8.92, 4.383], [8.305, 9.728, 7.104]], "In": [[8.334, 3.138, 2.424], [0.759, 8.663, 7.543], [5.08, 7.964, 2.406], [10.663, 5.652, 3.396], [5.697, 1.294, 3.709], [10.544, 8.323, 1.567], [5.976, 9.655, 9.544], [7.46, 3.225, 10.559], [0.27, 10.926, 10.745], [8.737, 1.434, 5.443], [4.734, 1.394, 0.608], [9.026, 6.766, 6.213], [7.914, 6.272, 1.842], [6.106, 6.427, 10.293], [8.94, 3.865, 7.91], [0.118, 0.802, 3.52], [8.341, 9.369, 3.947], [10.578, 5.231, 10.7], [5.214, 4.29, 2.218], [5.755, 0.431, 6.738], [9.255, 8.274, 9.531], [0.857, 5.649, 7.044], [1.421, 3.021, 9.01], [7.989, 0.095, 1.009], [1.627, 3.052, 2.016], [0.389, 0.98, 7.019], [3.086, 2.818, 5.343], [3.114, 9.925, 5.386], [3.9, 5.742, 7.456], [2.862, 4.96, 10.971], [5.732, 8.057, 5.631], [2.918, 10.872, 8.893]], "O": [[6.779, 2.197, 5.423], [1.721, 10.237, 3.767], [1.327, 6.478, 10.997], [1.172, 9.319, 0.855], [7.209, 7.999, 9.448], [4.725, 3.386, 4.066], [10.324, 7.077, 7.941], [9.597, 7.076, 0.161], [7.122, 2.839, 8.451], [7.523, 8.065, 6.733], [4.229, 0.479, 2.444], [4.653, 3.654, 6.632], [10.522, 0.15, 5.383], [0.881, 0.965, 1.528], [7.948, 4.91, 6.381], [2.982, 0.386, 10.979], [4.472, 1.159, 8.326], [5.564, 5.269, 8.66], [9.87, 9.75, 8.096], [4.008, 9.131, 9.451], [2.256, 6.861, 8.129], [1.743, 2.572, 6.932], [6.189, 10.989, 0.053], [7.089, 10.697, 8.17], [6.342, 2.411, 2.019], [5.233, 6.078, 5.798], [9.486, 9.92, 0.101], [3.566, 8.848, 1.298], [1.547, 4.969, 2.959], [7.663, 10.643, 5.613], [7.12, 4.745, 3.469], [3.534, 3.416, 1.233], [7.42, 0.011, 2.982], [9.26, 7.281, 2.989], [2.516, 5.299, 5.702], [9.6, 4.748, 1.791], [8.74, 4.692, 9.83], [0.884, 1.035, 9.148], [1.916, 10.514, 7.047], [9.599, 2.257, 3.731], [4.06, 6.613, 10.75], [1.551, 8.177, 5.644], [6.561, 7.633, 1.02], [3.87, 8.24, 4.225], [4.149, 6.059, 2.747], [3.188, 4.082, 9.062], [8.746, 2.007, 0.612], [9.66, 2.106, 7.156], [1.705, 2.178, 3.884], [11.028, 4.442, 8.512], [4.779, 9.548, 6.65], [5.401, 2.932, 10.538], [1.016, 3.7, 0.038], [10.546, 5.548, 5.446], [6.664, 8.163, 3.795], [6.695, 4.925, 0.72], [9.774, 8.571, 5.358], [1.291, 9.319, 9.449], [0.891, 7.497, 3.19], [4.251, 0.812, 5.253], [10.203, 9.882, 2.996]], "Zr": [[2.605, 6.498, 4.025], [6.246, 4.342, 5.353], [2.586, 10.535, 1.868], [5.125, 3.136, 8.558], [2.579, 8.094, 10.616]]}}, "run_times": ["melt and quench on the learned potential PET-MAD-S 1.6 (with VASP's single points, to correct its pressure), 6 runs (97 to 100 atoms): 2,482 to 6,412 s each on 16 vCPUs (AMD EPYC, Intel Xeon).", "r²SCAN+rVV10 relaxation in VASP, 6 runs (97 to 100 atoms): 699 to 5,637 s each on 16 vCPUs (AMD EPYC, Intel Xeon).", "r²SCAN response to a field in VASP, 4 runs (97 to 100 atoms): 987 to 1,538 s each on 16 vCPUs (AMD EPYC).", "r²SCAN+rVV10 force constants in VASP, 4 runs (97 to 100 atoms): 1,072 to 2,045 s each on 16 vCPUs (AMD EPYC, Intel Xeon).", "r²SCAN+rVV10 elastic constants in VASP, 6 runs (97 to 100 atoms): 1,353 to 3,504 s each on 16 vCPUs (AMD EPYC).", "HSE06 levels in VASP, 4 runs (97 to 100 atoms): 160 to 372 s each on 16 vCPUs (AMD EPYC, Intel Xeon).", "r²SCAN optical spectrum in VASP, 4 runs (97 to 100 atoms): 1,062 to 4,141 s each on 16 vCPUs (AMD EPYC)."]}